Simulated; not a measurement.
{"material": "amorphous Sr₀.₈Ta₀.₂O₁.₁₁N₀.₁₂ on Si", "family": "amorphous insulators on silicon, germanium and other cubic channels", "design": {"channel": "Si", "host": "Sr", "guest": "Ta", "share": 0.2, "nitrogen": 0.1}, "what": "one periodic stack of amorphous Sr₀.₈Ta₀.₂O₁.₁₁N₀.₁₂ and Si(001), with two interfaces", "formula": "Sr40Ta10N8O69Si88", "method": "A stack is periodic, with two abrupt interfaces on Si(001), and has no native oxide, interlayer, hydrogen or fixed charge. The insulator has just enough extra anions to take the electrons of the faces' cut bonds. The insulator was melted and quenched between the faces by the learned potential PET-MAD, with every mass set to 25 u, under restraints that keep the channel whole, its back bonds free of anions, the anions apart and the film unpolarised. Then r²SCAN relaxed it for up to about eight steps at one k-point, with the channel's inner planes held, and lined up the two sides by the potentials at their atoms. The insulator's edges are medians over 6 cells of the glass alone, which PET-MAD quenched and r²SCAN relaxed. They are from PBE0 with 1/ε∞ of exact exchange, in one snapshot of PET-MAD's zero-point and 300 K vibrations. The channel's edges are HSE06's at r²SCAN's lattice, with the valence edge raised as spin–orbit coupling raises r²SCAN's. The code is our DFT code, but for the channel's lattice and spin–orbit shift and the glass's ε∞, which are VASP's.", "check_against_measurements": {"summary": "This method failed its check, against internal photoemission from one group on 12 channels and photoemission from seven groups on silicon. Between channels, a change in the insulator's conduction edge over the channel's valence edge was 0.68 eV off (root mean square), where 0.5 was allowed and predicting no change gives 0.70. A change of insulator was 0.69 eV off for electrons, against 0.64, and 0.87 for holes, against 0.92. Without silica, both were about twice as far off as predicting no change. Against internal photoemission, the conduction edges of insulators other than silica lay 0.5 eV too low on silicon, on average, and 0.5 eV too high on germanium. Barriers for holes were 0.7 eV too high on average, and Al₂O₃'s and HfO₂'s on silicon 0.9 to 2.3 eV too high. Nine of the alloy channels weren't compared, SiGe among them. The channel's gap, which the barrier for electrons subtracts, is unchecked, as are the density, the permittivity and the bonds.", "properties": {}}, "caveats": ["The potential feels no long-range field, and it sets where the ions near the interface end up, and so the interface's dipole. Melting eight pairs again in r²SCAN moved their mean barriers by up to 0.7 eV, and the standard errors leave that out.", "A stack has a gap if r²SCAN gives it over 0.3 eV at its one k-point. The others are averaged in, and the mean is unsound if they are the majority.", "By our own rule, a cell is partly crystallised if its cations' strongest Bragg peak is over half a perfect crystal's. Glassy ones have 0.15 to 0.4 of it, and some lie between.", "The hybrid's gaps of these glasses can miss those of real films by about 2 eV either way. Silica's is 9.9 eV against a measured 8.9 (Afanas'ev and Stesmans, 2000)."], "this_stack": {"electron_barrier_ev": 1.309, "hole_barrier_ev": 2.137, "r2scan_gap_at_one_k_point_ev": 1.073}, "mean_of_all_stacks": {"electron_barrier_ev": 1.188, "hole_barrier_ev": 2.258, "percent_with_a_gap": 70.0}, "partly_crystallised": false, "strongest_bragg_peak_of_the_cations": 0.268, "mean_atom_of_the_channel_faces": {"bonds_to_insulator_anions": 2.0, "bonds_to_insulator_cations": 0.0, "bonds_along_the_face": 0.0, "share_with_under_four_bonds": 0.0}, "largest_force_left_ev_angstrom": 0.392, "quench_ps": 13.8, "structure_from_learned_potential": {"lattice_angstrom": [[10.88, 0.0, 0.0], [0.0, 10.88, 0.0], [0.0, 0.0, 36.133]], "sites_fractional": [["Si", 0.0118, 0.0256, 0.3767], ["Si", 0.2206, 0.2316, 0.3786], ["Si", 0.9794, 0.4892, 0.3732], ["Si", 0.2748, 0.7824, 0.3769], ["Si", 0.4897, 0.9827, 0.3795], ["Si", 0.7634, 0.2799, 0.3768], ["Si", 0.519, 0.5204, 0.3764], ["Si", 0.7349, 0.7273, 0.3777], ["Si", 0.1256, 0.3764, 0.3389], ["Si", 0.3749, 0.1261, 0.3422], ["Si", 0.1257, 0.883, 0.3399], ["Si", 0.3764, 0.6321, 0.3399], ["Si", 0.6214, 0.3784, 0.3377], ["Si", 0.8699, 0.1311, 0.3399], ["Si", 0.6274, 0.8749, 0.3411], ["Si", 0.8733, 0.6297, 0.3365], ["Si", 0.9988, 0.2513, 0.3012], ["Si", 0.2522, 0.0039, 0.3017], ["Si", 0.0037, 0.7547, 0.3014], ["Si", 0.2525, 0.503, 0.3021], ["Si", 0.497, 0.2486, 0.3021], ["Si", 0.7498, 0.0004, 0.3024], ["Si", 0.5032, 0.7524, 0.3015], ["Si", 0.7494, 0.5006, 0.3], ["Si", 0.125, 0.125, 0.2635], ["Si", 0.375, 0.375, 0.2635], ["Si", 0.125, 0.625, 0.2635], ["Si", 0.375, 0.875, 0.2635], ["Si", 0.625, 0.125, 0.2635], ["Si", 0.875, 0.375, 0.2635], ["Si", 0.625, 0.625, 0.2635], ["Si", 0.875, 0.875, 0.2635], ["Si", 0.0, 0.0, 0.2258], ["Si", 0.25, 0.25, 0.2258], ["Si", 0.0, 0.5, 0.2258], ["Si", 0.25, 0.75, 0.2258], ["Si", 0.5, 0.0, 0.2258], ["Si", 0.75, 0.25, 0.2258], ["Si", 0.5, 0.5, 0.2258], ["Si", 0.75, 0.75, 0.2258], ["Si", 0.125, 0.375, 0.1882], ["Si", 0.375, 0.125, 0.1882], ["Si", 0.125, 0.875, 0.1882], ["Si", 0.375, 0.625, 0.1882], ["Si", 0.625, 0.375, 0.1882], ["Si", 0.875, 0.125, 0.1882], ["Si", 0.625, 0.875, 0.1882], ["Si", 0.875, 0.625, 0.1882], ["Si", 0.0, 0.25, 0.1505], ["Si", 0.25, 0.0, 0.1505], ["Si", 0.0, 0.75, 0.1505], ["Si", 0.25, 0.5, 0.1505], ["Si", 0.5, 0.25, 0.1505], ["Si", 0.75, 0.0, 0.1505], ["Si", 0.5, 0.75, 0.1505], ["Si", 0.75, 0.5, 0.1505], ["Si", 0.125, 0.125, 0.1129], ["Si", 0.375, 0.375, 0.1129], ["Si", 0.125, 0.625, 0.1129], ["Si", 0.375, 0.875, 0.1129], ["Si", 0.625, 0.125, 0.1129], ["Si", 0.875, 0.375, 0.1129], ["Si", 0.625, 0.625, 0.1129], ["Si", 0.875, 0.875, 0.1129], ["Si", 0.9996, 0.0003, 0.0751], ["Si", 0.2486, 0.2502, 0.0754], ["Si", 0.9999, 0.5002, 0.074], ["Si", 0.2484, 0.7505, 0.074], ["Si", 0.4967, 0.0012, 0.0747], ["Si", 0.7493, 0.2505, 0.075], ["Si", 0.4997, 0.4999, 0.0768], ["Si", 0.7503, 0.7488, 0.0752], ["Si", 0.127, 0.3749, 0.0368], ["Si", 0.3687, 0.1242, 0.0367], ["Si", 0.1215, 0.8761, 0.0357], ["Si", 0.3735, 0.6174, 0.0388], ["Si", 0.6213, 0.376, 0.0386], ["Si", 0.8734, 0.1257, 0.0372], ["Si", 0.6186, 0.8701, 0.0384], ["Si", 0.875, 0.6254, 0.0357], ["Si", 0.0183, 0.233, 0.9998], ["Si", 0.2227, 0.0214, 0.9975], ["Si", 0.975, 0.7754, 0.9974], ["Si", 0.27, 0.4811, 0.9987], ["Si", 0.4735, 0.2747, 0.0021], ["Si", 0.7597, 0.9796, 0.0026], ["Si", 0.5112, 0.7241, 0.0012], ["Si", 0.7258, 0.5169, 0.0007], ["Sr", 0.4897, 0.9876, 0.9409], ["N", 0.4556, 0.8571, 0.7009], ["O", 0.0037, 0.7171, 0.499], ["N", 0.3531, 0.8006, 0.8734], ["O", 0.2059, 0.5589, 0.9665], ["N", 0.1664, 0.4869, 0.4895], ["Sr", 0.3196, 0.099, 0.532], ["Sr", 0.0517, 0.2774, 0.6943], ["O", 0.769, 0.4677, 0.7539], ["Sr", 0.1597, 0.3567, 0.8048], ["Sr", 0.7808, 0.5137, 0.4367], ["O", 0.6189, 0.1388, 0.581], ["Ta", 0.5161, 0.8123, 0.8584], ["Ta", 0.0236, 0.549, 0.5101], ["O", 0.8876, 0.622, 0.8156], ["N", 0.3058, 0.6378, 0.6584], ["O", 0.719, 0.2942, 0.8363], ["Sr", 0.5063, 0.1901, 0.8381], ["Sr", 0.4791, 0.2451, 0.4335], ["O", 0.707, 0.026, 0.9632], ["Sr", 0.2565, 0.986, 0.7241], ["O", 0.472, 0.4676, 0.4154], ["Sr", 0.7499, 0.238, 0.9441], ["Sr", 0.8073, 0.1975, 0.6324], ["Sr", 0.2459, 0.0764, 0.6233], ["Ta", 0.3675, 0.8117, 0.6585], ["O", 0.4305, 0.1674, 0.8997], ["Sr", 0.058, 0.7942, 0.5657], ["O", 0.9522, 0.9759, 0.4145], ["O", 0.1027, 0.5894, 0.8833], ["O", 0.113, 0.131, 0.3891], ["Sr", 0.2398, 0.7554, 0.9355], ["N", 0.8515, 0.1135, 0.8909], ["O", 0.5282, 0.2203, 0.9627], ["O", 0.1862, 0.4084, 0.7367], ["Sr", 0.6859, 0.5061, 0.8107], ["O", 0.2696, 0.9719, 0.9581], ["Sr", 0.0126, 0.7712, 0.4343], ["O", 0.257, 0.2881, 0.4183], ["O", 0.1966, 0.1257, 0.7811], ["O", 0.8865, 0.9211, 0.586], ["O", 0.216, 0.894, 0.6638], ["O", 0.014, 0.74, 0.9558], ["O", 0.5513, 0.0361, 0.4163], ["O", 0.6347, 0.6143, 0.3868], ["O", 0.0895, 0.6657, 0.711], ["O", 0.7137, 0.2578, 0.4186], ["Sr", 0.8336, 0.8946, 0.9174], ["Sr", 0.7485, 0.3018, 0.5287], ["Sr", 0.0522, 0.2682, 0.4717], ["O", 0.6205, 0.8387, 0.8999], ["Ta", 0.0326, 0.0901, 0.7713], ["O", 0.8394, 0.6145, 0.8964], ["Sr", 0.984, 0.09, 0.5534], ["O", 0.1172, 0.1259, 0.9855], ["Sr", 0.8715, 0.5427, 0.6127], ["O", 0.0857, 0.4654, 0.65], ["O", 0.0115, 0.5444, 0.4138], ["O", 0.563, 0.4038, 0.5605], ["O", 0.8651, 0.8785, 0.9891], ["O", 0.5198, 0.0829, 0.7513], ["O", 0.0397, 0.5538, 0.5622], ["O", 0.0306, 0.7218, 0.6306], ["O", 0.9819, 0.2629, 0.7683], ["Sr", 0.8261, 0.8672, 0.8057], ["O", 0.1868, 0.5981, 0.8032], ["O", 0.4638, 0.4465, 0.7183], ["Sr", 0.347, 0.3962, 0.5261], ["O", 0.6669, 0.8346, 0.7579], ["O", 0.9692, 0.285, 0.9602], ["O", 0.217, 0.7282, 0.414], ["O", 0.7949, 0.7454, 0.4182], ["Sr", 0.7676, 0.0504, 0.4447], ["Ta", 0.8622, 0.1976, 0.8462], ["Sr", 0.9671, 0.9398, 0.6499], ["O", 0.8712, 0.3864, 0.3848], ["Sr", 0.6686, 0.4594, 0.6923], ["O", 0.3239, 0.1679, 0.6869], ["N", 0.5527, 0.9437, 0.8217], ["O", 0.3634, 0.8438, 0.7727], ["Sr", 0.3515, 0.3892, 0.6648], ["N", 0.3696, 0.3723, 0.9812], ["O", 0.889, 0.4498, 0.4918], ["Sr", 0.1985, 0.8165, 0.8182], ["O", 0.032, 0.9197, 0.7857], ["O", 0.3814, 0.8817, 0.3886], ["O", 0.966, 0.8225, 0.8634], ["Ta", 0.5204, 0.9188, 0.7699], ["O", 0.4845, 0.4371, 0.9028], ["O", 0.8706, 0.1493, 0.4949], ["Sr", 0.6831, 0.7941, 0.6918], ["O", 0.5649, 0.3067, 0.6442], ["Sr", 0.7718, 0.2516, 0.7513], ["Sr", 0.3338, 0.5391, 0.8547], ["Ta", 0.1291, 0.6286, 0.6625], ["O", 0.1754, 0.9749, 0.565], ["O", 0.1502, 0.236, 0.5288], ["O", 0.5537, 0.648, 0.8453], ["Ta", 0.5241, 0.2794, 0.5937], ["O", 0.456, 0.767, 0.9621], ["O", 0.6238, 0.6258, 0.9894], ["O", 0.4496, 0.2394, 0.4964], ["Sr", 0.3722, 0.2785, 0.7491], ["O", 0.4506, 0.9018, 0.6214], ["O", 0.7328, 0.628, 0.6549], ["Ta", 0.3963, 0.3144, 0.926], ["O", 0.2366, 0.3372, 0.9109], ["N", 0.3513, 0.264, 0.5915], ["O", 0.0123, 0.2778, 0.8533], ["Sr", 0.0945, 0.3404, 0.5883], ["O", 0.7323, 0.9813, 0.6582], ["O", 0.8674, 0.087, 0.8041], ["O", 0.7657, 0.4639, 0.9606], ["O", 0.3846, 0.3535, 0.815], ["O", 0.8705, 0.3304, 0.5826], ["O", 0.0374, 0.1531, 0.6303], ["Sr", 0.0027, 0.5105, 0.9433], ["Sr", 0.2456, 0.514, 0.4267], ["Sr", 0.6716, 0.9234, 0.5969], ["O", 0.8246, 0.2915, 0.69], ["Sr", 0.3107, 0.5982, 0.7422], ["O", 0.0331, 0.061, 0.7208], ["Sr", 0.5332, 0.082, 0.6786], ["Sr", 0.9865, 0.5374, 0.7567], ["Ta", 0.9595, 0.6527, 0.8624], ["Sr", 0.0889, 0.1754, 0.9112], ["Sr", 0.6234, 0.606, 0.9197]]}, "structure_after_r2scan": {"lattice_angstrom": [[10.88, 0.0, 0.0], [0.0, 10.88, 0.0], [0.0, 0.0, 36.133]], "sites_fractional": [["Si", 0.0157, 0.0233, 0.3762], ["Si", 0.2238, 0.2291, 0.3775], ["Si", 0.9822, 0.487, 0.3724], ["Si", 0.2775, 0.7808, 0.377], ["Si", 0.4916, 0.9801, 0.3781], ["Si", 0.7669, 0.2778, 0.376], ["Si", 0.5223, 0.5189, 0.3764], ["Si", 0.7371, 0.7252, 0.378], ["Si", 0.1282, 0.3748, 0.3384], ["Si", 0.3765, 0.1243, 0.3415], ["Si", 0.128, 0.8804, 0.3398], ["Si", 0.3787, 0.6306, 0.3401], ["Si", 0.6229, 0.3768, 0.3377], ["Si", 0.8718, 0.1279, 0.3397], ["Si", 0.6293, 0.8718, 0.3407], ["Si", 0.8751, 0.6285, 0.3365], ["Si", 0.9988, 0.2509, 0.3011], ["Si", 0.2523, 0.0031, 0.3014], ["Si", 0.0041, 0.7543, 0.3012], ["Si", 0.2536, 0.5032, 0.3019], ["Si", 0.4977, 0.2485, 0.3018], ["Si", 0.7499, 0.9994, 0.3021], ["Si", 0.5034, 0.7514, 0.3012], ["Si", 0.7498, 0.5005, 0.3], ["Si", 0.125, 0.125, 0.2635], ["Si", 0.375, 0.375, 0.2635], ["Si", 0.125, 0.625, 0.2635], ["Si", 0.375, 0.875, 0.2635], ["Si", 0.625, 0.125, 0.2635], ["Si", 0.875, 0.375, 0.2635], ["Si", 0.625, 0.625, 0.2635], ["Si", 0.875, 0.875, 0.2635], ["Si", 0.0, 0.0, 0.2258], ["Si", 0.25, 0.25, 0.2258], ["Si", 0.0, 0.5, 0.2258], ["Si", 0.25, 0.75, 0.2258], ["Si", 0.5, 0.0, 0.2258], ["Si", 0.75, 0.25, 0.2258], ["Si", 0.5, 0.5, 0.2258], ["Si", 0.75, 0.75, 0.2258], ["Si", 0.125, 0.375, 0.1882], ["Si", 0.375, 0.125, 0.1882], ["Si", 0.125, 0.875, 0.1882], ["Si", 0.375, 0.625, 0.1882], ["Si", 0.625, 0.375, 0.1882], ["Si", 0.875, 0.125, 0.1882], ["Si", 0.625, 0.875, 0.1882], ["Si", 0.875, 0.625, 0.1882], ["Si", 0.0, 0.25, 0.1505], ["Si", 0.25, 0.0, 0.1505], ["Si", 0.0, 0.75, 0.1505], ["Si", 0.25, 0.5, 0.1505], ["Si", 0.5, 0.25, 0.1505], ["Si", 0.75, 0.0, 0.1505], ["Si", 0.5, 0.75, 0.1505], ["Si", 0.75, 0.5, 0.1505], ["Si", 0.125, 0.125, 0.1129], ["Si", 0.375, 0.375, 0.1129], ["Si", 0.125, 0.625, 0.1129], ["Si", 0.375, 0.875, 0.1129], ["Si", 0.625, 0.125, 0.1129], ["Si", 0.875, 0.375, 0.1129], ["Si", 0.625, 0.625, 0.1129], ["Si", 0.875, 0.875, 0.1129], ["Si", 0.0002, 0.0006, 0.0751], ["Si", 0.2493, 0.2496, 0.0753], ["Si", 0.0019, 0.4987, 0.0739], ["Si", 0.2501, 0.749, 0.074], ["Si", 0.4977, 0.0005, 0.0747], ["Si", 0.7505, 0.2497, 0.075], ["Si", 0.4998, 0.4997, 0.0768], ["Si", 0.751, 0.748, 0.075], ["Si", 0.1294, 0.3742, 0.036], ["Si", 0.3706, 0.1237, 0.0367], ["Si", 0.1251, 0.8773, 0.0363], ["Si", 0.3735, 0.6155, 0.0381], ["Si", 0.6216, 0.3743, 0.039], ["Si", 0.8749, 0.1261, 0.0367], ["Si", 0.6192, 0.87, 0.0381], ["Si", 0.8772, 0.624, 0.0357], ["Si", 0.0217, 0.2309, 0.9991], ["Si", 0.2263, 0.0209, 0.9972], ["Si", 0.9795, 0.7772, 0.9986], ["Si", 0.2741, 0.4773, 0.9968], ["Si", 0.4757, 0.2727, 0.0019], ["Si", 0.7625, 0.9785, 0.0026], ["Si", 0.5138, 0.7216, 0.0011], ["Si", 0.7266, 0.5138, 0.0012], ["Sr", 0.4983, 0.9815, 0.9412], ["N", 0.4764, 0.8289, 0.6977], ["O", 0.0183, 0.698, 0.4979], ["N", 0.3453, 0.7719, 0.8705], ["O", 0.2097, 0.5538, 0.9643], ["N", 0.1791, 0.467, 0.4877], ["Sr", 0.3331, 0.0784, 0.5284], ["Sr", 0.0703, 0.2447, 0.6933], ["O", 0.7988, 0.4669, 0.7527], ["Sr", 0.1509, 0.337, 0.7946], ["Sr", 0.788, 0.5073, 0.4368], ["O", 0.6431, 0.1215, 0.5786], ["Ta", 0.5095, 0.7937, 0.8565], ["Ta", 0.0373, 0.5298, 0.5084], ["O", 0.8707, 0.6142, 0.8216], ["N", 0.3331, 0.6083, 0.6538], ["O", 0.7294, 0.2716, 0.827], ["Sr", 0.5109, 0.1672, 0.8359], ["Sr", 0.4851, 0.2405, 0.4314], ["O", 0.7124, 0.0223, 0.9625], ["Sr", 0.2732, 0.954, 0.7192], ["O", 0.4748, 0.4646, 0.4153], ["Sr", 0.7539, 0.2343, 0.9432], ["Sr", 0.8243, 0.1771, 0.6311], ["Sr", 0.2633, 0.0491, 0.62], ["Ta", 0.3933, 0.7822, 0.6544], ["O", 0.4486, 0.1574, 0.8988], ["Sr", 0.078, 0.7703, 0.5639], ["O", 0.9592, 0.9729, 0.4144], ["O", 0.09, 0.5637, 0.8848], ["O", 0.1156, 0.1297, 0.3887], ["Sr", 0.2448, 0.7526, 0.9354], ["N", 0.8541, 0.1083, 0.8892], ["O", 0.5341, 0.2139, 0.9635], ["O", 0.2187, 0.3678, 0.7307], ["Sr", 0.6855, 0.493, 0.8063], ["O", 0.2769, 0.9691, 0.9583], ["Sr", 0.0161, 0.7666, 0.4341], ["O", 0.2629, 0.2839, 0.4173], ["O", 0.1843, 0.0124, 0.7831], ["O", 0.9054, 0.8942, 0.5833], ["O", 0.2406, 0.8614, 0.6591], ["O", 0.023, 0.7438, 0.9571], ["O", 0.5573, 0.0328, 0.4144], ["O", 0.6375, 0.6123, 0.3875], ["O", 0.124, 0.6399, 0.7088], ["O", 0.7199, 0.2537, 0.4181], ["Sr", 0.8372, 0.8891, 0.9175], ["Sr", 0.765, 0.2849, 0.5279], ["Sr", 0.064, 0.2501, 0.4694], ["O", 0.6157, 0.835, 0.8969], ["Ta", 0.0251, 0.0171, 0.7658], ["O", 0.8388, 0.6352, 0.9029], ["Sr", 0.9992, 0.0662, 0.5509], ["O", 0.1206, 0.1241, 0.9844], ["Sr", 0.8921, 0.524, 0.6116], ["O", 0.1152, 0.4388, 0.6482], ["O", 0.0146, 0.5426, 0.413], ["O", 0.577, 0.3858, 0.5595], ["O", 0.8678, 0.8769, 0.9896], ["O", 0.5115, 0.0414, 0.7466], ["O", 0.0572, 0.5305, 0.5603], ["O", 0.0527, 0.6937, 0.6288], ["O", 0.0058, 0.1963, 0.7616], ["Sr", 0.7985, 0.8433, 0.8113], ["O", 0.1758, 0.5743, 0.8], ["O", 0.4901, 0.4173, 0.7196], ["Sr", 0.3579, 0.3754, 0.5252], ["O", 0.6689, 0.7946, 0.7579], ["O", 0.9726, 0.2851, 0.9595], ["O", 0.2212, 0.7264, 0.4144], ["O", 0.7963, 0.7472, 0.4185], ["Sr", 0.7716, 0.0426, 0.443], ["Ta", 0.8697, 0.176, 0.8423], ["Sr", 0.9855, 0.9141, 0.6476], ["O", 0.8749, 0.3837, 0.3839], ["Sr", 0.6896, 0.4426, 0.6904], ["O", 0.3373, 0.1391, 0.6838], ["N", 0.544, 0.9176, 0.8176], ["O", 0.3681, 0.7947, 0.7686], ["Sr", 0.3682, 0.3625, 0.6646], ["N", 0.3742, 0.3685, 0.9794], ["O", 0.9, 0.4338, 0.4905], ["Sr", 0.1968, 0.8012, 0.8145], ["O", 0.9864, 0.8431, 0.7755], ["O", 0.3825, 0.8817, 0.3889], ["O", 0.9815, 0.8146, 0.8635], ["Ta", 0.5196, 0.8788, 0.7657], ["O", 0.5001, 0.4246, 0.901], ["O", 0.8827, 0.1316, 0.4939], ["Sr", 0.7059, 0.7755, 0.6908], ["O", 0.5802, 0.2844, 0.6426], ["Sr", 0.8013, 0.2509, 0.7508], ["Sr", 0.3086, 0.5096, 0.856], ["Ta", 0.1567, 0.6025, 0.6597], ["O", 0.1914, 0.9526, 0.5622], ["O", 0.1618, 0.2127, 0.5267], ["O", 0.5638, 0.6351, 0.8444], ["Ta", 0.5419, 0.2576, 0.5917], ["O", 0.4606, 0.7611, 0.9613], ["O", 0.6263, 0.6236, 0.9897], ["O", 0.4603, 0.2227, 0.4941], ["Sr", 0.3946, 0.2493, 0.7469], ["O", 0.4743, 0.8748, 0.6175], ["O", 0.7523, 0.6108, 0.6531], ["Ta", 0.4109, 0.3047, 0.9245], ["O", 0.2555, 0.3311, 0.9061], ["N", 0.3703, 0.2347, 0.5887], ["O", 0.017, 0.2614, 0.8476], ["Sr", 0.1103, 0.316, 0.5866], ["O", 0.7497, 0.9616, 0.6555], ["O", 0.8794, 0.049, 0.8049], ["O", 0.765, 0.459, 0.9611], ["O", 0.3725, 0.3183, 0.8119], ["O", 0.8876, 0.3129, 0.5821], ["O", 0.0535, 0.1269, 0.6276], ["Sr", 0.9969, 0.5166, 0.9482], ["Sr", 0.2503, 0.5099, 0.4252], ["Sr", 0.6908, 0.9042, 0.594], ["O", 0.8422, 0.2742, 0.6884], ["Sr", 0.3224, 0.5678, 0.7419], ["O", 0.0465, 0.0023, 0.7145], ["Sr", 0.5493, 0.0567, 0.6761], ["Sr", 0.9815, 0.6066, 0.7601], ["Ta", 0.955, 0.6471, 0.866], ["Sr", 0.0902, 0.1849, 0.9091], ["Sr", 0.6213, 0.6036, 0.9198]]}, "definitions": "The barrier for holes is the channel's valence edge less the insulator's, and that for electrons is the insulator's conduction edge less the channel's. By our own rule, the glass's valence edge passes over one filled level for every 20 anions, which in oxides usually puts it 0.2 to 0.7 eV under the highest, and with nitrogen can put it further. Its conduction edge passes over up to as many empty levels that are spread over fewer than ten atoms.", "run_times": ["r²SCAN and HSE06 on the channel's crystal in our DFT code (8 atoms): 26 s on 16 vCPUs (Intel Xeon).", "melt, quench and vibrations of the glass with PET-MAD, 6 runs (101 atoms): 1,513 to 2,271 s each on 4 vCPUs (AMD EPYC).", "r²SCAN relaxation of the glass in our DFT code, 6 runs (101 atoms): 267 to 800 s each on 16 vCPUs (AMD EPYC, Intel Xeon).", "levels of the glass in our DFT code, once with HSE06 and twice with dielectric-dependent PBE0, 6 runs (101 atoms): 280 to 465 s each on 16 vCPUs (AMD EPYC, Intel Xeon).", "melt and quench of the insulator on the channel with PET-MAD, 10 runs (215 atoms): 377 to 1,113 s each on 16 vCPUs (AMD EPYC, Intel Xeon).", "r²SCAN relaxation of the stack in our DFT code, 10 runs (215 atoms): 126 to 241 s each on 16 vCPUs (AMD EPYC, Intel Xeon)."]}